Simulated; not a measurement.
{"formula": "Sr12Al14O33", "space_group": "I-4", "property": "orbital make-up of the electronic states", "method": {"name": "r²SCAN, with Löwdin's projections of the states", "program": "our DFT code", "known_error": "In our tests on 61 crystals, our DFT code and VASP agreed within 0.05 eV on a centre and 1 point on a share nine times in ten, but another choice of orbitals often changes a share by 10 to 60% of itself, and typically moves a centre by 0.1 eV, or by 0.3 for an early metal's d and 0.7 for a metal's p."}, "notes": ["Our DFT code projects the states on free atoms' orbitals, made orthogonal by Löwdin's method, and our own script averages over energy, so counts and shares are approximate.", "A shell's centre is the mean energy of the middle 80% of its filled states, over all its element's atoms, and its marks are the means around their 10% and 90% points. Its count includes its share of the bonds, so a formally empty shell has one too.", "What a shell has below the lowest energy that is counted, as in the 2s bands of N, O and F, is left out, so its count can be short.", "Energies are from the valence-band top, and states are counted down to −12 eV. A shell may have gaps between its marks, so its centre is a mean and needn't be a level. Weight in a distant band can pull a mark far out, and the centre too.", "The shares of the highest filled and the lowest empty state are means over any states that are degenerate with them. Those within 0.3 eV can differ, since a flatter band nearby can outweigh that state.", "The empty d shell of Sr is projected on for the shares, and not for the counts.", "The d shell of Sr is wide enough to take in part of the neighbours' states, so its weight in the filled states can be too high.", "The remaining notes are on the crystal's structure and ground state.", "The gap in r²SCAN is typically 20 to 30% too narrow, by our tests."], "caution": "Some of these results are doubtful; see the notes after them.", "values": {"filled_shells": {"Al 3p": {"electrons_per_atom": 0.7, "centre_eV": -4.74, "lower_mark_eV": -6.1, "upper_mark_eV": -3.2}, "O 2p": {"electrons_per_atom": 5.3, "centre_eV": -3.7, "lower_mark_eV": -6.0, "upper_mark_eV": -2.3}}, "shares_within_0.3_eV_of_the_valence_band_top_percent": {"O 2p": 84, "Sr 4d": 11, "Al 3p": 1, "the rest": 4}, "shares_within_0.3_eV_of_the_conduction_band_bottom_percent": {"Sr 4d": 14, "O 2p": 5, "Al 3p": 3, "the rest": 78}, "shares_of_the_highest_filled_state_percent": {"O 2p": 86, "Sr 4d": 12, "Al 3p": 1, "the rest": 2}, "shares_of_the_lowest_empty_state_percent": {"Sr 4d": 13, "O 2p": 2, "Al 3p": 2, "the rest": 83}}, "structure": {"cell": {"a": 12.345, "c": 12.265}, "sites": [["Sr", "4e", 0, 0, 0.3147], ["Sr", "4f", 0, 0.5, 0.5199], ["Sr", "8g", 0.1054, 0.2427, 0.1176], ["Sr", "8g", 0.1392, 0.7598, 0.6214], ["Al", "2a", 0, 0, 0], ["Al", "2c", 0, 0.5, 0.25], ["Al", "8g", 0.0127, 0.766, 0.8553], ["Al", "8g", 0.0187, 0.7299, 0.3889], ["Al", "8g", 0.1269, 0.2514, 0.6236], ["O", "2b", 0, 0, 0.5], ["O", "8g", 0.0366, 0.2044, 0.7231], ["O", "8g", 0.0415, 0.2977, 0.5182], ["O", "8g", 0.0412, 0.8902, 0.9193], ["O", "8g", 0.0513, 0.598, 0.34], ["O", "8g", 0.0701, 0.3182, 0.9314], ["O", "8g", 0.0631, 0.1957, 0.3035], ["O", "8g", 0.1439, 0.7114, 0.8285], ["O", "8g", 0.1511, 0.7805, 0.4169]], "relaxed_in": "r²SCAN", "starting_structure": "a calculated one from the Materials Project"}, "ground_state": {"method": "r²SCAN", "program": "our DFT code", "energy_above_hull_meV_per_atom": 18, "magnetic_order": "none"}, "notes_on_the_results": {"notes": ["The rest of the states lies in shells that aren't named, such as most elements' outer s, or in no orbital, as between the atoms. At the conduction-band bottom it is so large that the named shells are a poor description. Most metals' empty p shells aren't projected on, so their neighbours' counts and shares take in part of that weight."]}, "run_times": {"this_property": ["Our DFT code, r²SCAN single point with density of states, 2 runs (59 atoms, 3×3×3 k-mesh, 7×7×7 k-mesh for the density of states): 3.9 to 4.4 min each on 16 vCPUs (AMD EPYC).", "Of these, the runs added for the analysis of the shells (methods run: r²SCAN) used 71 vCPU-minutes.", "Of these, the runs added for the analysis of the band edges (methods run: r²SCAN) used 63 vCPU-minutes.", "A calculation may also rest on runs that weren't added for it."]}}